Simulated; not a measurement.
{"formula": "AgSbF4", "space_group": "I4_1md", "property": "refractive index and optical absorption", "method": {"name": "r²SCAN by independent particles, moved to HSE06's gap, without excitons, local fields, phonons or spin–orbit coupling", "program": "our DFT code", "known_error": "In our tests on 54 crystals with direct gaps over 1.2 eV, it missed the refractive index measured below the gap by 3% on average, while Abbe numbers were about a quarter too high, and absorption near the edge was often only half the measured."}, "notes": ["If p, d or f levels of Sb form a band edge, spin–orbit coupling mixes them, which can brighten a weak or forbidden transition, though not one that parity forbids, and can shrink the spread between polarisations.", "The onsets share the error of HSE06's gap. In our tests on 80 compounds of Cu or Ag, HSE06 missed the measured gap by 0.35 eV on average, and was usually too narrow.", "Coordinates of k are in the reciprocal axes of the conventional cell.", "The remaining notes are on the crystal's structure and ground state.", "r²SCAN puts Cu's and Ag's filled d levels too high, so such a compound's gap is typically 1 to 2 eV too narrow, and can close."], "values": {"refractive_index_at_long_wavelengths": 1.69, "electronic_permittivity": 2.86, "refractive_index_at_589_nm": 1.74, "refractive_index_at_589_nm_by_polarisation": {"across c": 1.71, "along c": 1.79}, "birefringence_at_long_wavelengths": 0.073, "birefringence_at_589_nm": 0.088, "abbe_number": 21, "onset_of_direct_absorption_at_1_per_μm_eV": 4.09, "onset_above_band_gap_eV": 0.58, "onset_of_direct_absorption_at_10_per_μm_eV": 4.48, "direct_absorption_at_589_nm_per_μm": 0, "efficiency_of_an_ideal_solar_cell_0.5_μm_thick_by_direct_absorption_percent": 0.0}, "structure": {"cell": {"a": 8.465, "c": 6.183}, "sites": [["Ag", "4a", 0, 0, 0], ["Sb", "4a", 0, 0, 0.4408], ["F", "8b", 0, 0.2385, 0.4941], ["F", "8b", 0, 0.3442, 0.928]], "relaxed_in": "r²SCAN", "starting_structure": "a calculated one from the Alexandria database"}, "ground_state": {"method": "r²SCAN", "program": "our DFT code", "energy_above_hull_meV_per_atom": 102, "magnetic_order": "none"}, "repeats": [{"of": "an absorption spectrum", "report": ["Optical spectrum by independent particles, in VASP with r²SCAN, on the structure that r²SCAN relaxed in our DFT code, without excitons, local fields, phonons or spin–orbit coupling. It takes from our DFT code what the highest bands add to ε₁. VASP's own direct gap at our DFT code's k-point is 3.03 eV, against 3.03 in our DFT code. VASP's spectrum is moved to the first run's gaps in HSE06, which weren't repeated here.", "It gives: Kane energy of the transition across the least direct gap, 0.00 eV; photon energy at which absorption reaches 1 per μm, 4.11 eV; height of the onset of absorption above the band gap, 0.60 eV; absorption coefficient at 589 nm, 0.00 per μm; spread of the onset of absorption between polarisations, 0.19 eV; refractive index at 589 nm, 1.74; birefringence at 589 nm, 0.088; electronic permittivity by independent particles, 2.87; Abbe number, 21.2; long-wave birefringence by independent particles, 0.073; limiting solar efficiency of a film 500 nm thick, 0.0%."]}], "notes_on_the_results": {"notes": ["Every transition is moved up by 0.90 eV, which makes the least direct gap 3.92 eV, as in HSE06. The band gap in HSE06 is 3.51 eV, and without phonons nothing is absorbed between the two.", "The transition across r²SCAN's least direct gap, at a point near k = (0, 0, 0.42), is forbidden or nearly so: its Kane energy 2|p|²/m is under 0.01 eV. The first transition at that point whose mean Kane energy is 1 eV or more lies 1.70 eV higher.", "Some polarisation reaches 1 per μm at 4.04 eV, and at 4.28 eV all of them do, a spread of 0.24 eV. By axis, it is first reached at 4.04 eV across c and 4.28 eV along c.", "Up to 11 eV, the mean ε₂, smoothed by 0.1 eV, has peaks of 2.9 at 5.0 eV, 3.3 at 6.0 eV, 1.5 at 7.0 eV and 1.9 at 9.2 eV."]}, "run_times": {"this_property": ["Our DFT code, HSE06 single point with band energies (12 atoms, 45 k-points, bands at 4 k-points): 24 s on 16 vCPUs (AMD EPYC).", "Our DFT code, r²SCAN single point with independent-particle optics (12 atoms, 96 k-points, 48-point k-mesh for the optics, 106 bands, k·p interpolation between the k-points): 40 s on 4 vCPUs (AMD EPYC).", "Our DFT code, r²SCAN single point with independent-particle optics (12 atoms, 96 k-points, 1 k-point for the optics, 22 empty bands): 19 s on 4 vCPUs (AMD EPYC).", "Together these used 10 vCPU-minutes."]}}